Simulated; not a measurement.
{"material": "amorphous Sc₂O₃", "defect": "Sn in place of Sc", "method": "These results are calculated by density functional theory, in the hybrid HSE06 unless a key names another functional. The film is modelled by 6 periodic cells, with no surface, which were chosen from 11 for a low energy and a wide gap. First the learned potential PET-MAD-S 1.6 quenched them from the melt at about 300 K/ps, with springs to keep hot anions from pairing. r²SCAN then aged each by keeping whichever of over 100 local disturbances lowered it, and r²SCAN+rVV10 relaxed it to zero stress. Plain r²SCAN then relaxed its atoms once more. Each site is a random Sc atom of a cell. The film only relaxes about the defect, and isn't melted or annealed with it, so an impurity that was there during growth may be bonded otherwise. Our plane-wave PAW DFT code relaxed each charge at fixed volume and spin, first in r²SCAN (500 eV) from distorted starts and from the neighbouring charges' structures, and then in HSE06 (450 eV) from the best of those, at Γ. Spin–orbit coupling and zero-point motion are left out. Charged cells have Kumagai and Oba's correction, and vertical levels that of Gake et al., both in our own code, with the film's dielectric constants from perturbation theory in r²SCAN, at Γ in one to three of its cells.", "known_error": "In our tests, mostly on vacancies, H and main-group guests in oxides and nitrides, a site's thermodynamic level in HSE06 moved by 0.05 eV in VASP at the same structures (root mean square), by 0.2 in a cell four times as large, and by 0.2 with 60% more starts, which moved a mean of six sites by 0.1. Most hardly moved, and a few by 1 eV or more. Those starts moved HSE06's vertical levels by 0.4 eV, and formation energies in both HSE06 and r²SCAN by 0.2, apart from two sites in Si₃N₄. Where we compared them, HSE06's gaps of such cells lay from about 1.5 eV under measured ones (SiO₂ and AlN) to about 1 over (Nb₂O₅), so whether a level near an edge is in a real film's gap isn't settled.", "check_against_measurements": "In HSE06, eleven vertical levels in amorphous oxides were 0.9 eV from measured absorption, photoemission and detrapping energies (root mean square), which misses our bar of 0.6, though an absorption also has the attraction that these leave out. The error in a change was 1.2 eV, against 2.1 for predicting none. HSE06's thermodynamic levels in two silicate glasses failed against redox potentials in melts: under 80% of pairs were in order, and changes were worse than predicting none. A melt compensates each charge and these cells don't, and the errors follow the defect's charge, by about 1 eV for each unit.", "definitions": "A level is the Fermi level at which two relaxed charges are equal in energy, whatever barrier lies between them. A vertical level keeps the atoms of its first charge, and has no attraction between electron and hole. Each method's edges are its own highest filled and lowest empty levels of the same cell with nothing added. They can be tail states, and they and the film's own traps can lie on the miscoordinated atoms that a fast quench leaves. U is the level at which a charge gains an electron less that at which it loses one. It is given only at sites where every carrier is on or beside the defect, and the spin on the Sn changes in both steps with no bond between anions made or broken, so its mean needn't be the difference of the mean levels. A carrier counts as spread if under about half of it lies in a sphere of 15 atoms' volume. So small a cell can't hold a shallow, hydrogen-like state. A state with no unpaired electron is spin-restricted. Each method has its own state of each charge, which is the lowest that it found, except that one with a spread carrier has to be 0.7 eV lower to count, and one with a carrier trapped elsewhere 0.5 eV. Charges that weren't tried can be lower, as the film itself can trap further carriers. A bond is any contact within 0.45 Å of the covalent radii's sum that no third atom bridges at over 80°. Formation energies have the Fermi level at the method's own valence edge, and exchange atoms with grey Sn and hcp Sc. They leave out what the glass itself gained, where undoing the defect shows a gain. If the Sn held all the change, its formal valence would be the charge plus 3. An atom's spin or share is that in its Voronoi cell.", "charges_tried": ["+1", "0", "−1"], "site": "1 of 6", "place_angstrom": [7.51, 6.69, 6.39], "bonds_of_the_Sc_that_was_there_in_r2scan": "O at 2.03, O at 2.05, O at 2.09, O at 2.11, O at 2.22, O at 2.22 Å", "the_host_cells_atoms_by_number_of_bonds_in_r2scan": {"O": {"3": 4, "4": 51, "5": 8}, "Sc": {"5": 5, "6": 28, "7": 9}}, "structure_before_relaxing_made_from_the_r2scan_host": {"lattice_angstrom": [[10.587, -0.174, -0.213], [-0.176, 10.63, -0.289], [-0.214, -0.291, 10.99]], "positions_angstrom": {"O1": [7.48, 3.01, 3.2], "O2": [3.32, 0.96, 7.5], "O3": [-0.55, 3.0, 2.89], "O4": [5.88, 6.0, 7.72], "O5": [9.11, 4.94, 4.16], "O6": [10.63, 7.21, -0.68], "O7": [1.96, 3.74, 3.18], "O8": [6.01, 0.62, 4.4], "O9": [0.87, 6.06, 4.44], "O10": [5.99, 0.37, 7.21], "O11": [0.23, 1.88, 7.98], "O12": [7.01, 1.21, 1.12], "O13": [8.42, 7.66, 8.18], "O14": [2.43, 4.16, 0.59], "O15": [3.97, 6.04, 3.98], "O16": [9.09, 2.67, 5.72], "O17": [1.48, 0.94, 2.59], "O18": [4.4, 0.67, 1.98], "O19": [3.49, 9.2, 10.51], "O20": [4.55, 3.31, 3.71], "O21": [0.5, -0.66, 5.64], "O22": [2.6, 6.56, 9.96], "O23": [5.33, 4.01, 9.64], "O24": [2.89, 8.97, 2.22], "O25": [9.31, 7.38, 5.75], "O26": [5.19, 6.77, 10.14], "O27": [-0.22, 4.79, 1.1], "O28": [3.44, 3.02, 5.84], "O29": [7.9, 5.2, 9.62], "O30": [2.44, 8.06, 5.37], "O31": [6.29, 8.31, 6.71], "O32": [7.9, 6.44, 2.11], "O33": [9.21, 9.9, 1.28], "O34": [9.3, -0.58, 9.27], "O35": [10.46, 4.31, 9.16], "O36": [2.51, 6.45, 1.64], "O37": [7.63, 8.29, 3.86], "O38": [5.74, 8.94, 1.67], "O39": [5.2, 6.13, 1.6], "O40": [1.0, 9.9, 7.99], "O41": [2.87, 3.74, 8.76], "O42": [10.04, 1.95, 0.08], "O43": [3.47, 8.77, 7.67], "O44": [2.17, 1.66, -0.06], "O45": [3.41, 0.31, 4.92], "O46": [8.41, 10.31, 6.4], "O47": [7.67, 4.02, 0.64], "O48": [0.85, 4.42, 6.59], "O49": [7.68, 2.36, 9.05], "O50": [4.76, 1.13, 10.14], "O51": [6.19, 9.74, 9.3], "O52": [3.43, 5.86, 6.79], "O53": [4.94, 3.3, 1.1], "O54": [5.1, 8.5, 4.46], "O55": [0.17, 8.19, 3.0], "O56": [0.59, 7.31, 7.88], "O57": [0.76, 9.56, 10.6], "O58": [7.57, 7.7, 10.86], "O59": [9.23, 0.4, 3.84], "O60": [1.06, 2.11, 5.28], "O61": [6.05, 3.31, 6.33], "O62": [6.46, 5.66, 4.92], "O63": [8.41, 4.9, 7.05], "Sc64": [0.43, 0.69, 9.72], "Sc65": [6.79, 9.69, 5.19], "Sc66": [2.12, 2.69, 7.25], "Sc67": [1.84, 8.38, 9.21], "Sc68": [9.62, 8.96, -0.51], "Sc69": [0.35, 4.0, 4.53], "Sc70": [4.34, 7.64, 6.19], "Sc71": [6.87, 6.0, 0.25], "Sc72": [2.42, 10.6, 0.84], "Sc73": [9.07, 3.46, 10.37], "Sc74": [7.63, 3.8, 5.05], "Sc75": [2.07, 7.37, 3.38], "Sc76": [7.68, 0.33, 8.44], "Sc77": [1.48, 6.38, 6.34], "Sc78": [4.59, -0.18, 8.61], "Sc79": [3.7, 4.7, 2.22], "Sc80": [9.48, 6.92, 3.88], "Sc81": [7.75, 8.57, 1.82], "Sc82": [3.38, 2.72, 10.42], "Sc83": [9.91, 3.48, 7.35], "Sc84": [4.92, 1.54, 5.99], "Sc85": [3.99, 7.6, 0.64], "Sc86": [2.63, 2.05, 4.07], "Sc87": [4.37, 9.93, 3.23], "Sc88": [5.88, 6.88, 3.39], "Sc89": [9.96, 0.89, 5.66], "Sc90": [6.76, 4.19, 8.17], "Sc91": [5.75, 2.14, 2.66], "Sc92": [8.86, 1.32, 2.06], "Sc93": [9.84, 8.84, 7.05], "Sc94": [1.0, 2.92, 1.47], "Sc95": [9.56, 6.1, 8.72], "Sc96": [1.3, 5.83, 0.1], "Sc97": [4.56, 4.62, 5.35], "Sc98": [8.75, 4.43, 2.25], "Sc99": [5.46, 10.43, 0.2], "Sc100": [2.15, 9.95, 6.21], "Sc101": [6.19, 2.47, 10.73], "Sc102": [4.03, 5.48, 8.83], "Sc103": [6.52, 7.75, 8.96], "Sc104": [0.09, 10.14, 3.21], "Sn105": [7.51, 6.69, 6.39]}}, "gap_in_hse06_ev": 5.59, "gap_in_r2scan_ev": 4.3, "levels": [{"charges": "+1/0", "above_valence_edge_in_hse06_ev": 4.42, "below_conduction_edge_in_hse06_ev": 1.17, "above_valence_edge_in_r2scan_ev": 3.55}, {"charges": "0/−1", "above_valence_edge_in_hse06_ev": 3.11, "below_conduction_edge_in_hse06_ev": 2.48, "above_valence_edge_in_r2scan_ev": 2.39}, {"charges": "+1/−1", "above_valence_edge_in_hse06_ev": 3.76, "below_conduction_edge_in_hse06_ev": 1.83, "above_valence_edge_in_r2scan_ev": 2.97}], "vertical_levels": [{"from_charge": "0", "to_charge": "+1", "above_valence_edge_in_hse06_ev": 2.29, "below_conduction_edge_in_hse06_ev": 3.3}, {"from_charge": "0", "to_charge": "−1", "above_valence_edge_in_hse06_ev": 4.5, "below_conduction_edge_in_hse06_ev": 1.09}, {"from_charge": "−1", "to_charge": "0", "above_valence_edge_in_hse06_ev": 1.74, "below_conduction_edge_in_hse06_ev": 3.85}], "u_by_charge_in_hse06_ev": {"0": -1.31}, "gained_by_the_glass_itself_in_hse06_ev": 0.02, "states_in_hse06": [{"charge": "+1", "unpaired_electrons": 0, "lowest_of_the_charges_tried_at_fermi_levels": "below 3.76 eV", "formation_energy_in_r2scan_ev": 3.43, "correction_included_in_hse06_ev": 0.15, "bonds_of_the_added_Sn": "O at 2.00, O at 2.02, O at 2.05, O at 2.07, O at 2.10, O at 2.12 Å", "unpaired_electrons_tried_in_either_method": [0], "starts": {"HSE06": 1, "r²SCAN": 7}, "largest_force_ev_per_angstrom": 0.02, "relaxed_positions_of_atoms_that_moved_over_0.15_angstrom": {"O42": [10.17, 2.02, -0.14], "O59": [9.14, 0.36, 4.01], "Sc92": [8.67, 1.33, 2.36]}}, {"charge": "0", "unpaired_electrons": 1, "carriers": "on or beside the defect", "formation_energy_in_r2scan_ev": 6.98, "bonds_of_the_added_Sn": "O at 2.13, O at 2.14, O at 2.15, O at 2.16, O at 2.21 Å", "atoms_with_most_spin": [{"atom": "Sn105", "spin": 0.39}, {"atom": "O62", "spin": 0.12, "from_the_added_atom_angstrom": 2.2, "bonds": "Sc at 2.02, Sc at 2.15, Sc at 2.18, Sn at 2.21 Å"}, {"atom": "O31", "spin": 0.11, "from_the_added_atom_angstrom": 2.1, "bonds": "Sn at 2.13, Sc at 2.14, Sc at 2.16, Sc at 2.33 Å"}, {"atom": "O25", "spin": 0.11, "from_the_added_atom_angstrom": 2.6, "bonds": "Sc at 1.91, Sc at 2.01, Sc at 2.24 Å"}], "unpaired_electrons_tried_in_either_method": [1], "starts": {"HSE06": 1, "r²SCAN": 12}, "largest_force_ev_per_angstrom": 0.026, "relaxed_positions_of_atoms_that_moved_over_0.15_angstrom": {"O6": [10.54, 7.19, -0.52], "O25": [9.91, 7.3, 5.78], "O42": [10.17, 2.02, -0.15], "O56": [0.63, 7.32, 8.09], "O59": [9.16, 0.37, 4.03], "O62": [6.37, 5.54, 4.84], "Sc68": [9.68, 9.03, -0.38], "Sc77": [1.3, 6.48, 6.32], "Sc92": [8.65, 1.33, 2.4]}}, {"charge": "−1", "unpaired_electrons": 0, "carriers": "on or beside the defect", "lowest_of_the_charges_tried_at_fermi_levels": "above 3.76 eV", "formation_energy_in_r2scan_ev": 9.37, "correction_included_in_hse06_ev": 0.0, "bonds_of_the_added_Sn": "O at 2.18, O at 2.20, O at 2.20, O at 2.39, O at 2.46 Å", "unpaired_electrons_tried_in_either_method": [0, 2], "starts": {"HSE06": 1, "r²SCAN": 19}, "largest_force_ev_per_angstrom": 0.016, "relaxed_positions_of_atoms_that_moved_over_0.15_angstrom": {"O6": [10.52, 7.19, -0.52], "O10": [6.08, 0.53, 7.3], "O25": [10.11, 7.37, 5.76], "O31": [6.07, 8.54, 6.95], "O32": [7.73, 6.42, 2.1], "O37": [8.0, 8.51, 3.82], "O42": [10.15, 2.03, -0.13], "O54": [5.27, 8.37, 4.47], "O56": [0.64, 7.3, 8.13], "O59": [9.21, 0.48, 4.01], "O62": [6.3, 5.34, 4.65], "Sc77": [1.33, 6.5, 6.32], "Sc88": [5.79, 6.71, 3.33], "Sc92": [8.67, 1.35, 2.36]}}]}